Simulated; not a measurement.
{"formula": "KAgCO3", "space_group": "Pcca", "property": "band gap", "method": {"name": "HSE06, without phonons or spin–orbit coupling, but for the values that name the coupling", "program": "dft", "known_error": "In our tests on 80 compounds of Cu or Ag, HSE06 missed the measured gap by 0.35 eV on average, and was usually too narrow."}, "notes": ["HSE06's band edges were sought on its k-mesh, at points where the ground state's bands lie at or near their edges, and where its own levels pointed to a narrower gap. So a place that symmetry doesn't fix is usually taken from those bands, and is only rough.", "Coordinates of k are in the reciprocal axes of the conventional cell."], "structure": {"cell": {"a": 5.687, "b": 10.29, "c": 5.882}, "sites": [["K", "4c", 0, 0.3615, 0.25], ["Ag", "4d", 0.25, 0, 0.1351], ["C", "4c", 0, 0.7453, 0.25], ["O", "4c", 0, 0.6216, 0.25], ["O", "8f", 0.1429, 0.1944, 0.6149]], "relaxed_in": "r²SCAN", "starting_structure": "a calculated one from the Materials Cloud three-dimensional crystals database, as copied in the data set Massive Atomic Diversity"}, "values": {"band_gap_eV": 3.78, "gap_type": "indirect", "valence_top_at": "near k = (0.03, 0.5, 0.1)", "conduction_bottom_at": "Γ", "least_direct_gap_eV": 3.89, "least_direct_gap_at": "Γ", "band_gap_with_spin_orbit_eV": 3.77}, "ground_state": {"method": "r²SCAN", "program": "dft", "energy_above_hull_meV_per_atom": 0, "band_gap_eV": 2.67, "magnetic_order": "none"}, "notes_on_the_results": {"notes": ["The gap with spin–orbit coupling is HSE06's, less the 0.01 eV that the coupling takes from the gap in r²SCAN on this structure."]}, "run_times": {"this_property": ["HSE06 single point with band energies (24 atoms, 32 k-points, bands at 1 k-point): 58 s on 16 vCPUs (AMD EPYC).", "r²SCAN+SOC single point with band energies (24 atoms, 36 k-points, with a search for the band edges over many further k-points): 28 s on 16 vCPUs (AMD EPYC).", "Together these used 23 vCPU-minutes.", "Of these, the runs added for a study of the band edges with spin–orbit coupling (methods run: r²SCAN+SOC) used 7.5 vCPU-minutes.", "A calculation may also rest on runs that weren't added for it."]}}